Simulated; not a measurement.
{"formula": "Y3MgRhIr2Zn2", "space_group": "Amm2", "property": "Mössbauer parameters", "of": {"nucleus": "193Ir"}, "method": {"name": "r²SCAN", "program": "dft", "known_error": "These runs use's own PAW data, which differ from the ground state's."}, "notes": ["Spin–orbit coupling is left out, which can move the gradients at and beside Ir. In our tests it moved some heavy elements' by next to nothing, and Bi's in Bi₂Se₃ by over half."], "values": {"sites": {"Ir": {"isomer_shift_mm_per_s": 2.19, "quadrupole_splitting_mm_per_s": 2.81, "Vzz_1e21_V_per_m2": 17.8, "asymmetry": 0.37, "Vzz_axis": "along a"}}}, "structure": {"cell": {"a": 3.953, "b": 12.367, "c": 7.115}, "sites": [["Y", "2a", 0, 0, 0], ["Y", "4d", 0, 0.21, 0.3955], ["Mg", "2b", 0.5, 0, 0.3623], ["Rh", "2a", 0, 0, 0.6113], ["Ir", "4e", 0.5, 0.1666, 0.1007], ["Zn", "4e", 0.5, 0.1238, 0.7194]], "relaxed_in": "r²SCAN", "starting_structure": "a calculated one from the Open Quantum Materials Database"}, "ground_state": {"method": "r²SCAN", "program": "dft", "energy_above_hull_meV_per_atom": 7, "magnetic_order": "none"}, "notes_on_the_results": {"notes": ["The parameters are for atoms at rest. Velocities are for the γ ray of 73 keV. The splitting has the sign of eQVzz, for the ground level's tabulated quadrupole moment Q of +751 mb (Stone, IAEA, INDC(NDS)-0833, 2021).", "By Löwdin's projections in the DFT code, Ir's d orbitals hold 8.37 electrons, and dxy + dx²−y² − (dxz + dyz)/2 − dz² is +0.02, with z along the axis of Vzz. These counts move charge from anions to cations, so they compare only between sites with like neighbours, and to about 0.03 electron. A positive imbalance makes Vzz more positive, but uneven p orbitals, which aren't counted, often outweigh it.", "The isomer shift is against Ir metal, from the density at the nucleus by a straight line that is fitted to the measured shifts of 7 sites. So few sites make the known error itself unsure, and five of them are complex ions, which we calculated in salts of our own choice."]}, "run_times": {"this_property": ["r²SCAN single point with electric field gradients (9 atoms, 2,304 k-points): 2.3 min on 4 vCPUs (Intel Xeon).", "r²SCAN single point with electric field gradients on a coarser k-mesh as a check (9 atoms, 1,080 k-points): 45 s on 4 vCPUs (Intel Xeon).", "r²SCAN single point (9 atoms, 540 k-points): 54 s on 4 vCPUs (AMD EPYC).", "Together these used 16 vCPU-minutes."]}}